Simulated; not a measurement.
{"material": "amorphous SiO₂/largely crystalline HfO₂ with an oxide layer of 75% Nb and 25% Lu", "family": "dipole layers between amorphous silica and largely crystalline hafnia", "design": {"dopant": "Lu", "codopant": "Nb", "share": 75}, "added_cations_1e14_per_cm2": {"Lu": 1.81, "Nb": 5.44}, "method": "Learned potentials made this structure. NEP89 quenched the two films, and PET-MAD relaxed them, and then, with every mass set to 25 u, melted the middle of the stack at 5000 K, held it at 3200 K for 4.5 ps, cooled it to 1400 K in 9 ps and then to 100 K, and relaxed it. r²SCAN at 500 eV (PAW, Γ point, dipole correction) then relaxed it for up to 12 steps, towards 0.12 eV/Å. Atoms tagged 0 stayed where the potentials put them, and those tagged 2 moved as one body. The undoped stacks' and crystalline oxides' values were calculated beforehand in the DFT code, with the same PAW files. A threshold shift is the vacuum step of a blank, which is the same stack with a layer of HfO₂, less this stack's.", "check_against_measurements": "This method missed its check: for six elements, differences between mean shifts were 0.32 V off, where 0.25 was allowed and predicting no change gives 0.44. That supports a large change's direction, and not its size. The other quantities are unchecked. No measured shift was compared for Lu. No measured shift was compared for Nb.", "limits": "There is no silicon channel, gate metal or fixed charge, and the layer was put at the interface by hand. The potentials have no explicit long-range electrostatics. PET-MAD's energies favour large dipoles more than r²SCAN's do, so it probably exaggerates differences between layers. The slab's free faces can set its gap. The melt's height is fixed by an assumed volume for each oxide, which the added thickness mostly repeats.", "note": "This is one small glass. Its step scatters from glass to glass by 0.6 to 1.2 V, depending on the layer, so only the mean of many is a prediction. A state's shares are as the DFT code divides it among the atoms, and another division would give other shares.", "zero_of_the_shifts": "The blank only adds HfO₂ to HfO₂, which should shift nothing, yet its vacuum step lies 0.26 ± 0.05 V from that of the stack with no layer, for an unknown cause. So the zero of these shifts is unsure by about that much, and those from the blank were mostly more negative than the measured ones. This layer's mean shift is negative from the blank and positive from the stack with no layer, so the calculation doesn't show which way it moves a threshold.", "threshold_shift_of_all_cells_V": {"mean": -0.07, "standard_error": 0.066, "cells": 128, "mean_from_the_stack_with_no_layer": 0.194}, "r2SCAN": {"vacuum_step_hafnia_less_silica_eV": -1.143, "slab_gap_eV": 3.146, "highest_filled_state_shares": {"O": 0.95, "Si": 0.0, "Hf": 0.04, "Lu": 0.0, "Nb": 0.0}, "lowest_empty_state_shares": {"O": 0.3, "Si": 0.0, "Hf": 0.08, "Lu": 0.0, "Nb": 0.62}, "threshold_shift_V": -0.856, "largest_force_left_eV_per_angstrom": 0.051, "dopants": {"Lu": {"effective_coordination_number": 4.78, "oxygen_bond_angstrom": 2.221, "share_of_its_oxygens_on_Si": 0.1, "share_of_its_oxygens_on_Hf": 0.5}, "Nb": {"effective_coordination_number": 4.35, "oxygen_bond_angstrom": 1.907, "share_of_its_oxygens_on_Si": 0.17, "share_of_its_oxygens_on_Hf": 0.5}}, "Si_O_Si_bridges": 46, "oxygens_on_one_Si": 4, "O_O_bonds": 0}, "HSE06_on_that_structure": {"vacuum_step_hafnia_less_silica_eV": -1.216, "slab_gap_eV": 4.24}, "structure_from_the_learned_potentials": {"cell_angstrom": [10.5, 10.5, 30.0], "elements": "O O O O Si O O Si O O O Si O O Si O O Si O O O O O O O O O O Si O Si O Si O O Si O Si O O O O Si O Si O O Si O O Si Si Si O O Si O O O O O Si Si O Si Si O Si Si Si O O O O O O O O O O O Hf Hf O Hf Hf O O O O O O O O O O O O O Hf O Hf O Hf O O O Hf O O O O Hf O O O O O Hf O Hf O Hf Hf Hf Hf Hf Hf Hf Hf O O O Hf Hf O O Hf O O O Hf O Hf O O O O O O Lu Lu O Nb O O O Nb Nb Nb O Nb O O O O O Nb O O", "tags": "10111101010011110011001101001001100010001001010101010111000000010100100111211111222121211122212122222212121112221111221211211111212212222222111211111111111111111111111111", "positions_angstrom": [[1.228, 2.095, 9.974], [8.316, 8.392, 5.668], [3.873, 5.38, 12.423], [2.048, 0.029, 12.155], [1.156, 3.028, 11.325], [8.692, 4.657, 12.421], [6.318, 6.711, 5.489], [3.169, 1.221, 12.231], [1.421, 1.264, 5.743], [6.393, 0.272, 10.621], [6.534, 1.057, 6.168], [5.37, 5.598, 6.181], [3.956, 9.593, 10.247], [4.392, 5.224, 9.866], [8.824, 8.815, 11.619], [1.235, 4.659, 11.366], [9.181, 1.003, 5.809], [1.27, 0.757, 9.04], [8.39, 10.234, 12.19], [7.703, 2.265, 11.705], [0.269, 9.429, 5.944], [5.67, 9.144, 5.976], [8.277, 7.434, 12.39], [3.169, 7.459, 9.132], [2.613, 5.385, 7.784], [6.516, 5.525, 11.475], [7.86, 4.992, 8.345], [8.038, 2.604, 7.526], [4.926, 5.79, 11.31], [3.978, 0.631, 5.944], [2.709, 4.539, 6.4], [8.964, 6.141, 10.308], [3.611, 8.094, 10.534], [3.137, 3.019, 6.697], [5.168, 0.045, 8.241], [8.206, 8.943, 8.568], [1.139, 9.87, 9.847], [0.126, 0.5, 6.326], [1.202, 4.577, 5.807], [2.591, 0.856, 8.113], [2.421, 2.627, 12.218], [9.595, 8.329, 7.989], [6.825, 8.054, 6.25], [4.895, 7.427, 11.2], [2.78, 1.459, 6.612], [4.175, 1.358, 10.924], [8.992, 4.563, 6.006], [8.061, 5.945, 11.656], [10.44, 6.802, 6.015], [3.368, 1.466, 17.313], [10.389, 5.257, 6.488], [1.324, 9.341, 11.37], [3.793, 6.082, 8.624], [10.315, 2.559, 12.154], [9.303, 3.594, 10.067], [7.159, 0.769, 11.982], [3.939, 5.173, 5.512], [8.042, 10.459, 8.002], [7.034, 8.044, 7.879], [0.086, 0.824, 7.939], [4.993, 6.322, 7.581], [9.786, 8.22, 6.374], [7.77, 4.099, 6.996], [8.246, 8.766, 10.137], [9.235, 4.966, 9.215], [4.949, 0.281, 9.891], [6.305, 4.276, 6.337], [5.329, 0.082, 6.618], [8.958, 3.253, 11.632], [7.97, 1.132, 6.891], [10.423, 5.112, 8.123], [2.284, 8.01, 11.496], [10.427, 8.009, 16.297], [3.935, 3.208, 15.631], [5.796, 6.979, 24.457], [9.63, 8.756, 18.727], [4.72, 3.333, 20.906], [2.134, 5.118, 16.944], [2.044, 1.719, 19.526], [4.143, 3.883, 18.235], [8.559, 1.727, 22.694], [1.839, 8.724, 24.083], [4.425, 10.475, 22.984], [7.063, 10.288, 20.243], [9.673, 3.477, 22.984], [5.358, 2.62, 17.087], [5.837, 5.222, 22.501], [7.393, 3.555, 20.91], [10.407, 8.812, 11.889], [4.451, 10.44, 20.888], [8.238, 6.973, 24.509], [2.986, 10.475, 24.508], [3.31, 5.226, 22.696], [7.144, 3.617, 16.87], [0.546, 6.977, 24.455], [0.241, 3.421, 18.556], [5.796, 3.475, 24.459], [0.588, 8.723, 22.498], [2.987, 3.475, 24.511], [1.838, 5.225, 24.083], [8.238, 10.474, 24.507], [7.091, 8.724, 24.084], [9.074, 5.373, 19.213], [1.839, 1.723, 24.083], [4.417, 6.948, 20.816], [0.587, 5.226, 22.497], [10.214, 0.704, 17.923], [0.482, 8.552, 20.269], [4.735, 9.145, 18.663], [3.31, 1.726, 22.695], [8.561, 8.724, 22.694], [8.558, 5.226, 22.693], [5.644, 8.583, 20.36], [2.891, 6.665, 14.536], [2.264, 4.618, 19.786], [10.073, 3.476, 20.962], [8.237, 3.476, 24.511], [5.837, 1.717, 22.501], [0.718, 9.622, 17.237], [0.586, 1.716, 22.499], [9.698, 6.68, 17.728], [10.039, 10.4, 20.689], [7.089, 1.723, 24.085], [4.297, 4.992, 19.968], [2.218, 3.262, 18.07], [0.408, 5.189, 20.261], [0.09, 1.812, 20.012], [7.505, 5.498, 20.437], [4.424, 3.476, 22.987], [6.462, 1.94, 20.54], [2.987, 6.974, 24.509], [5.838, 8.723, 22.501], [1.244, 2.544, 16.143], [9.675, 10.476, 22.982], [7.09, 5.225, 24.085], [3.31, 8.725, 22.694], [0.546, 3.477, 24.453], [4.425, 6.977, 22.984], [5.797, 10.476, 24.457], [0.546, 10.475, 24.455], [0.357, 6.554, 13.455], [3.712, 0.236, 19.074], [8.45, 1.749, 19.307], [9.675, 6.976, 22.982], [1.997, 4.346, 14.211], [7.24, 7.473, 20.414], [1.896, 10.369, 15.823], [6.08, 5.331, 19.128], [5.123, 5.598, 16.183], [3.585, 1.107, 13.806], [9.437, 3.008, 16.842], [9.167, 7.298, 14.6], [5.418, 1.578, 18.838], [8.395, 10.365, 18.875], [7.728, 7.037, 17.268], [7.612, 10.251, 17.293], [8.654, 1.557, 15.405], [3.29, 5.203, 15.559], [2.688, 1.557, 15.467], [7.335, 0.319, 15.169], [1.844, 9.484, 18.922], [1.887, 5.678, 12.976], [0.84, 6.86, 18.982], [5.75, 1.003, 15.998], [7.489, 5.944, 14.705], [6.461, 0.723, 13.424], [9.382, 5.166, 16.44], [7.015, 5.555, 16.391], [10.0, 6.946, 20.996], [8.075, 9.147, 14.814]]}, "structure_after_r2SCAN": {"cell_angstrom": [10.5, 10.5, 30.0], "elements": "O O O O Si O O Si O O O Si O O Si O O Si O O O O O O O O O O Si O Si O Si O O Si O Si O O O O Si O Si O O Si O O Si Si Si O O Si O O O O O Si Si O Si Si O Si Si Si O O O O O O O O O O O Hf Hf O Hf Hf O O O O O O O O O O O O O Hf O Hf O Hf O O O Hf O O O O Hf O O O O O Hf O Hf O Hf Hf Hf Hf Hf Hf Hf Hf O O O Hf Hf O O Hf O O O Hf O Hf O O O O O O Lu Lu O Nb O O O Nb Nb Nb O Nb O O O O O Nb O O", "tags": "10111101010011110011001101001001100010001001010101010111000000010100100111211111222121211122212122222212121112221111221211211111212212222222111211111111111111111111111111", "positions_angstrom": [[1.225, 2.068, 9.996], [8.316, 8.392, 5.668], [4.007, 5.184, 12.415], [2.056, -0.017, 12.138], [1.209, 2.995, 11.351], [8.782, 4.714, 12.433], [6.318, 6.711, 5.489], [3.209, 1.146, 12.189], [1.421, 1.264, 5.743], [6.458, 0.387, 10.603], [6.534, 1.057, 6.168], [5.37, 5.598, 6.181], [4.158, 9.529, 10.348], [4.405, 5.19, 9.836], [8.866, 8.815, 11.592], [1.347, 4.611, 11.358], [9.181, 1.003, 5.809], [1.27, 0.757, 9.04], [8.554, 10.312, 12.05], [7.732, 2.337, 11.791], [0.269, 9.429, 5.944], [5.67, 9.144, 5.976], [8.303, 7.442, 12.371], [3.235, 7.475, 9.152], [2.613, 5.385, 7.784], [6.6, 5.456, 11.396], [7.86, 4.992, 8.345], [8.038, 2.604, 7.526], [4.997, 5.683, 11.283], [3.978, 0.631, 5.944], [2.709, 4.539, 6.4], [9.014, 6.16, 10.289], [3.701, 8.054, 10.574], [3.137, 3.019, 6.697], [5.168, 0.045, 8.241], [8.206, 8.943, 8.568], [1.196, 9.846, 9.818], [0.126, 0.5, 6.326], [1.202, 4.577, 5.807], [2.591, 0.856, 8.113], [2.439, 2.535, 12.263], [9.595, 8.329, 7.989], [6.825, 8.054, 6.25], [4.93, 7.314, 11.256], [2.78, 1.459, 6.612], [4.14, 1.349, 10.834], [8.992, 4.563, 6.006], [8.111, 5.961, 11.634], [10.44, 6.802, 6.015], [3.595, 1.249, 17.212], [10.389, 5.257, 6.488], [1.365, 9.289, 11.334], [3.793, 6.082, 8.624], [10.351, 2.583, 12.175], [9.299, 3.606, 10.08], [7.268, 0.8, 11.966], [3.939, 5.173, 5.512], [8.042, 10.459, 8.002], [7.034, 8.044, 7.879], [0.086, 0.824, 7.939], [4.993, 6.322, 7.581], [9.786, 8.22, 6.374], [7.77, 4.099, 6.996], [8.215, 8.741, 10.134], [9.235, 4.966, 9.215], [5.009, 0.288, 9.888], [6.305, 4.276, 6.337], [5.329, 0.082, 6.618], [9.006, 3.293, 11.66], [7.97, 1.132, 6.891], [10.423, 5.112, 8.123], [2.354, 7.99, 11.49], [10.598, 7.822, 16.265], [4.09, 3.03, 15.573], [6.082, 6.722, 24.39], [9.852, 8.532, 18.697], [4.974, 3.085, 20.835], [2.338, 4.93, 16.911], [2.29, 1.498, 19.438], [4.342, 3.657, 18.19], [8.845, 1.47, 22.627], [2.125, 8.467, 24.016], [4.711, 10.219, 22.916], [7.31, 10.051, 20.158], [9.958, 3.22, 22.916], [5.565, 2.462, 17.01], [6.123, 4.965, 22.434], [7.662, 3.282, 20.882], [10.451, 8.73, 11.824], [4.701, 10.205, 20.808], [8.524, 6.716, 24.442], [3.272, 10.218, 24.44], [3.596, 4.969, 22.628], [7.351, 3.46, 16.804], [0.831, 6.72, 24.388], [0.462, 3.207, 18.495], [6.082, 3.218, 24.391], [0.874, 8.466, 22.431], [3.272, 3.218, 24.444], [2.124, 4.968, 24.016], [8.523, 10.218, 24.44], [7.377, 8.467, 24.017], [9.288, 5.132, 19.162], [2.125, 1.466, 24.016], [4.677, 6.707, 20.748], [0.873, 4.969, 22.43], [10.472, 0.461, 17.905], [0.734, 8.323, 20.208], [4.993, 8.909, 18.586], [3.595, 1.47, 22.627], [8.847, 8.468, 22.627], [8.844, 4.969, 22.626], [5.905, 8.34, 20.29], [3.103, 6.508, 14.508], [2.487, 4.399, 19.722], [10.342, 3.221, 20.896], [8.523, 3.22, 24.443], [6.123, 1.46, 22.434], [0.961, 9.397, 17.187], [0.872, 1.459, 22.432], [9.874, 6.511, 17.715], [10.291, 10.169, 20.636], [7.375, 1.466, 24.018], [4.511, 4.746, 19.921], [2.428, 3.044, 17.996], [0.632, 4.945, 20.192], [0.349, 1.565, 19.941], [7.717, 5.226, 20.404], [4.71, 3.219, 22.92], [6.697, 1.703, 20.461], [3.272, 6.718, 24.441], [6.123, 8.466, 22.433], [1.423, 2.349, 16.081], [9.961, 10.219, 22.915], [7.375, 4.968, 24.018], [3.595, 8.468, 22.626], [0.832, 3.22, 24.386], [4.71, 6.72, 22.917], [6.082, 10.219, 24.389], [0.831, 10.218, 24.388], [0.526, 6.495, 13.427], [3.987, 0.009, 18.986], [8.681, 1.536, 19.215], [9.961, 6.719, 22.914], [2.109, 4.229, 14.208], [7.486, 7.212, 20.35], [2.079, 10.168, 15.75], [6.312, 5.042, 19.086], [5.306, 5.378, 16.174], [3.742, 0.966, 13.718], [9.604, 2.886, 16.81], [9.34, 7.179, 14.564], [5.654, 1.373, 18.745], [8.638, 10.159, 18.785], [7.896, 6.873, 17.291], [7.885, 10.037, 17.182], [8.886, 1.443, 15.339], [3.484, 5.021, 15.527], [2.855, 1.36, 15.404], [7.58, 0.199, 15.12], [2.103, 9.246, 18.852], [2.041, 5.573, 12.994], [1.059, 6.637, 18.899], [6.0, 0.849, 15.968], [7.6, 5.894, 14.685], [6.629, 0.604, 13.419], [9.526, 5.04, 16.375], [7.205, 5.416, 16.366], [10.264, 6.712, 20.927], [8.356, 9.067, 14.678]]}, "run_times": ["melt and quench of 2 cells with the learned potential PET-MAD, 64 runs (170 atoms): 2,197 to 5,024 s each on 4 vCPUs (AMD EPYC, Intel Xeon).", "r²SCAN relaxation, 128 runs (170 atoms): 110 to 1,292 s each on 16 vCPUs (AMD EPYC, Intel Xeon).", "HSE06 single point, 4 runs (170 atoms): 473 to 808 s each on 16 vCPUs (AMD EPYC, Intel Xeon)."]}